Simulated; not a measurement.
{"material": "amorphous Sb₂₁Se₆₅Te₁₄", "family": "selector and phase-change alloys", "design": {"base": "Se", "second": "Te", "second_percent": 14, "third": "Sb", "third_percent": 21, "fourth": null, "fourth_percent": 0}, "nominal_atomic_percent": {"Sb": 21.0, "Se": 65.0, "Te": 14.0}, "method": "One cell of this glass. A learned potential (a NEP) made a melt of about 100 atoms at 1400 K. The DFT code then cooled it on r²SCAN+rVV10's own forces, from 1200 to 300 K at 14 K/ps under 0.3 GPa, at Γ, with large-core PAW datasets, a cutoff of 300 eV, a smearing of 0.15 eV, steps of 10 fs and a loose convergence of the electrons. It then relaxed the atoms and the volume at 0 K, with its usual datasets. One cell's values scatter about the glass's. The load was chosen to bring six trial glasses near their measured densities when a learned potential cooled them. So fast a quench leaves more disorder than a real glass has, and the composition may really crystallise or unmix. The DFT code calculated the cells in r²SCAN+rVV10 at Γ, without spin. A cell counts as relaxed if no force is over 0.15 eV/Å. A learned potential proposes how the ions follow a strain or a field, and directions in which it slides are pinned. That can leave one cell's modulus a fifth too high. The moduli are Voigt's averages, an upper bound. Neighbours are counted within 0.4 Å of the sum of their covalent radii but not across four-membered rings, and their means are over the atoms. The mean bond length averages each kind of bond's median. The formation energy is from the elements' crystals, in the same build and at the same cutoff but on their own k-meshes, with no correction. The electrons' responses are plain r²SCAN's. ε∞ and the Born charges are by perturbation theory, on a shifted 2×2×2 mesh. The spectrum is the DFT code's, of independent electrons on a 2×2×2 mesh, with the empty bands raised by HSE06's shift. Tauc's line is fitted where α is 100,000 to 400,000 per cm. The index is at 1550 nm, from that spectrum alone. The index leaves out the defects' absorption, below the Tauc gap or under 0.25 eV in r²SCAN. From that cut up to the foot of the range of Tauc's fit, or to 0.2 eV above the cut if that is higher, ε₂ is capped by a curve of Tauc's form, (1 − cut/E)², which is scaled to meet the spectrum there, so that ε₂ falls to zero with no step. That shape is a choice. The cut, and the share of ε₂ that the cap keeps, are the whole glass's. A nearly gapless cell's index can be a fifth from the others'. In plain r²SCAN this cell's gap is 0.99 eV at Γ, but 0.82 eV on the spectrum's mesh, so a gap at Γ overstates its band gap.", "check_against_measurements": "None of these values has been checked against measurements.", "atoms_in_the_cell": {"Sb": 22, "Se": 67, "Te": 14}, "density_g_per_cm3": 4.897, "youngs_modulus_gpa": null, "mean_coordination": 2.252, "mean_bond_length_angstrom": 2.576, "formation_energy_ev_per_atom": -0.047, "static_dielectric_constant": 20.467, "refractive_index": 3.122, "tauc_gap_ev": 1.226, "bulk_modulus_gpa": null, "shear_modulus_gpa": null, "electronic_dielectric_constant": 9.803, "hse06_gap_between_levels_at_gamma_ev": 1.393, "failures": [], "structure_relaxed_by_dft": {"cubic_cell_side_angstrom": 14.9, "positions_angstrom": {"Sb": [[1.207, 7.376, 10.171], [3.383, 8.64, 14.022], [9.681, 12.247, 4.333], [7.912, 11.606, 12.45], [3.682, 4.514, 2.689], [2.19, 5.752, 6.204], [7.644, 13.544, 7.518], [3.204, 4.132, 9.973], [11.828, 13.377, 12.052], [0.91, 1.532, 12.612], [5.267, 2.557, 13.582], [13.109, 12.919, 1.249], [8.626, 8.557, 2.279], [2.109, 14.877, 8.041], [12.976, 0.71, 8.083], [13.184, 4.332, 9.853], [4.04, 11.414, 11.197], [10.306, 6.924, 9.233], [10.098, 2.202, 11.154], [10.841, 6.435, 0.083], [9.493, 13.663, 0.674], [10.047, 11.471, 9.323]], "Se": [[11.144, 8.966, 3.094], [1.651, 1.667, 3.794], [0.438, 10.587, 12.123], [12.463, 8.04, 1.393], [12.393, 0.975, 11.147], [7.899, 11.044, 1.717], [11.755, 3.02, 8.071], [4.718, 13.188, 7.52], [0.965, 5.264, 8.599], [12.487, 11.99, 9.875], [13.81, 9.472, 13.657], [10.766, 9.287, 7.769], [12.791, 6.595, 8.587], [3.527, 5.182, 0.133], [8.531, 4.844, 13.116], [4.773, 9.33, 2.722], [8.793, 9.607, 6.446], [5.657, 13.76, 1.442], [1.102, 13.138, 9.776], [5.915, 5.517, 3.299], [9.086, 8.322, 14.675], [11.037, 4.676, 11.318], [0.303, 3.577, 3.48], [9.417, 9.828, 11.296], [14.683, 10.962, 1.849], [3.326, 9.831, 9.219], [6.369, 12.286, 10.434], [12.984, 7.993, 12.076], [4.695, 5.793, 7.189], [8.127, 2.685, 7.8], [10.533, 6.656, 5.37], [10.02, 14.855, 7.214], [3.341, 10.332, 1.126], [11.124, 12.909, 6.455], [4.872, 2.153, 5.541], [5.092, 6.93, 14.874], [13.974, 11.15, 4.096], [9.309, 13.644, 11.357], [10.507, 14.297, 2.971], [2.797, 6.903, 3.409], [5.309, 9.554, 12.478], [1.904, 3.884, 12.219], [3.552, 6.595, 10.925], [6.885, 0.481, 13.267], [3.063, 0.156, 11.95], [7.477, 13.467, 4.915], [1.454, 8.322, 6.378], [14.604, 13.634, 13.981], [3.001, 2.736, 6.805], [9.221, 5.748, 7.193], [9.496, 5.437, 2.036], [13.145, 1.141, 5.425], [8.121, 2.009, 4.526], [5.409, 13.718, 13.98], [7.622, 2.218, 2.242], [9.871, 2.208, 13.791], [0.365, 1.755, 8.933], [11.267, 0.45, 14.517], [6.154, 11.049, 3.553], [6.729, 0.939, 8.419], [6.968, 4.196, 14.743], [14.635, 6.261, 12.104], [11.128, 11.696, 0.067], [0.548, 7.242, 2.843], [3.77, 0.946, 9.873], [1.358, 11.965, 13.75], [1.867, 1.963, 0.123]], "Te": [[6.088, 3.436, 10.852], [0.89, 0.23, 1.817], [0.275, 13.341, 4.777], [13.758, 3.596, 5.667], [6.75, 3.903, 5.69], [1.241, 11.109, 8.304], [5.252, 1.317, 1.958], [7.034, 5.961, 11.349], [11.403, 4.814, 3.859], [4.116, 11.398, 5.836], [6.595, 9.446, 7.797], [2.854, 12.924, 3.908], [5.701, 7.722, 5.826], [14.347, 7.29, 5.222]]}}, "notes_on_the_results": {"why_null": "Values of youngs_modulus_gpa, bulk_modulus_gpa and shear_modulus_gpa that aren't known to be sound are left out."}, "run_times": ["melt and quench on a learned NEP in LAMMPS, and an anneal on PET-MAD-S 1.6, of which only 4 hot melts are used here, 6 runs (97 to 103 atoms): 835 to 1,078 s each on 4 vCPUs (AMD EPYC).", "r²SCAN+rVV10 dynamics in the DFT code, for one of a quench's four stages, 16 runs (97 to 103 atoms): 175 to 371 s each on one H100.", "r²SCAN+rVV10 relaxation, 4 runs (97 to 103 atoms): 177 to 308 s each on 8 vCPUs (Intel Xeon).", "r²SCAN optical spectrum and HSE06 levels in the DFT code, 4 runs (97 to 103 atoms): 159 to 217 s each on 16 vCPUs (AMD EPYC, Intel Xeon).", "elastic constants in the DFT code, with no result: 367 s on 16 vCPUs (Intel Xeon).", "r²SCAN response to a field in the DFT code, 4 runs (97 to 103 atoms): 21 to 28 s each on one H100.", "r²SCAN+rVV10 force constants in the DFT code, along moves proposed by the learned potential PET-MAD-S 1.6, 4 runs (97 to 103 atoms): 250 to 448 s each on 16 vCPUs (Intel Xeon).", "r²SCAN+rVV10 elastic constants in the DFT code, with the ions' moves proposed by the learned potential PET-MAD-S 1.6, 3 runs (97 to 103 atoms): 223 to 361 s each on 16 vCPUs (AMD EPYC)."]}